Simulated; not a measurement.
{"formula": "Hf2PbC", "space_group": "P6_3/mmc", "property": "optical response and colour of a metal", "method": {"name": "r²SCAN", "program": "dft", "known_error": "In our tests on 21 metals, its reflectance near 633 nm missed the measured one by 4 percentage points in the median, but by 19 to 28 in copper, TiN and AuAl₂, and in an earlier test by 38 in VN."}, "notes": ["The spectrum is that of independent particles, without local fields or spin–orbit coupling. The free electrons' damping isn't calculated, but taken as 0.1 eV. The transitions between bands are smeared by 0.1 eV, and their lifetimes, which would smooth peaks and dips, are left out.", "A reflectance is a flat surface's at normal incidence, and the colour is that of its mirror reflection in daylight. They and ε are means over polarisations. The film is free-standing and has that mean ε, and the sunlight is AM1.5G. The sphere is far smaller than the wavelength, and a value for a range is a mean over photon energy.", "The lowest plasmon is taken as the first energy at which ε₁ rises through zero with an ε₂ under 2, or under 5 if that zero is sharp. The strongest peak of energy loss can lie far higher. Over 8 eV ε₁ often grazes zero, so the plasmon can be many eV wide, and another zero could have counted. Its energy hasn't been tested against measurement."], "values": {"unscreened_plasma_energy_of_free_electrons_eV": 5.35, "least_unscreened_plasma_energy_over_polarisations_eV": 2.96, "polarisation_of_plasmon_and_onset": "across c", "lowest_plasmon_eV": 15.7, "interband_onset_eV": null, "reflectance_percent": {"450 nm": 50, "550 nm": 48, "633 nm": 48, "650 nm": 48}, "permittivity_at_633_nm": {"ε1": 3.4, "ε2": 15}, "interband_ε2": {"0.5 eV": 33, "0.75 eV": 29, "1 eV": 27, "1.25 eV": 18, "1.5 eV": 15, "2 eV": 15, "3 eV": 13, "5 eV": 11}, "colour_CIELAB": {"L*": 76, "a*": 0, "b*": -1, "C*": 1}, "sunlight_absorbed_by_an_opaque_piece_percent": 44, "daylight_through_a_10_nm_film_percent": 28, "width_of_hyperbolic_range_eV": 0.0, "absorption_of_a_small_sphere_in_water_um2_per_um3": {"400 to 700 nm": 15, "700 to 1350 nm": 6.5}, "mean_interband_ε2_from_800_to_2500_nm": 24}, "structure": {"cell": {"a": 3.368, "c": 14.623}, "sites": [["Hf", "4f", "1/3", "2/3", 0.5816], ["Pb", "2c", "1/3", "2/3", 0.25], ["C", "2a", 0, 0, 0]], "relaxed_in": "r²SCAN", "starting_structure": "a calculated one from the Materials Project"}, "ground_state": {"method": "r²SCAN", "program": "dft", "energy_above_hull_meV_per_atom": 0, "magnetic_order": "none"}, "notes_on_the_results": {"notes": ["The free electrons' plasma energy is 5.35 eV (6.2 across c and 3.0 along c). The plasmon is given for light polarised across c, where the crystal conducts best. That polarisation's ε₁ first rises through zero at 2.31 eV, but with an ε₂ of 16 that is too damped to count as a plasmon. The lowest zero that is sharp, or has little loss, is the plasmon at 15.70 eV.", "Up to 8 eV, the mean ε₂ of the transitions between bands has local peaks of 18 at 2.5 eV and 15 at 4.5 eV. For light polarised across c, the ε₂ of the transitions between bands is already over 1 at 0.3 eV, the lowest energy that is looked at, so no onset is given. A clear window, in which it stays under 1 just above the plasmon, is looked for only where the plasmon lies under 5 eV.", "At 633 nm, by axis, ε is −1.3 + 17i across c and 13 + 11i along c. Depending on the polarisation, it reflects 53% across c and 39% along c, a contrast of 14 points.", "The absorption of a small sphere of it in water has no strong, clear peak between 0.5 and 5 eV, but rises to 51 μm² per μm³ by 5 eV. The sphere's plasmon needs ε₁ near −3.5 and a small ε₂.", "From 2.34 eV to 4.75 eV, ε₁ is negative for one polarisation and positive for another, and that is the widest of several such stretches. But to count as hyperbolic it has to be larger in size than ε₂ in both, and no such range is 0.05 eV wide. Within that stretch it comes nearest at 2.80 eV, where ε is −2.5 + 14i across c and 5.1 + 16i along c."]}, "run_times": {"this_property": ["r²SCAN single point with independent-particle optics (8 atoms, 507 k-points, 63 empty bands): 20 min on 4 vCPUs (AMD EPYC)."]}}